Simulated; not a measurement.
{"formula": "BaCu(PO4)Cl", "space_group": "P2_12_12_1", "property": "band gap", "method": {"name": "HSE06, without phonons or spin–orbit coupling", "program": "dft", "known_error": "In our tests on nine magnetic oxides of copper, HSE06's gap was always wider than the measured one, by 1.4 eV on average."}, "notes": ["HSE06's band edges were sought on its k-mesh, at points where the ground state's bands lie at or near their edges, and where its own levels pointed to a narrower gap. So a place that symmetry doesn't fix is usually taken from those bands, and is only rough.", "Excitations within a partly filled d shell can absorb light far below this gap.", "Coordinates of k are in the reciprocal axes of the conventional cell.", "The remaining notes are on the crystal's structure and ground state.", "r²SCAN can choose the wrong magnetic order, or give one to a crystal that really has none."], "values": {"band_gap_eV": 3.49, "gap_type": "indirect, but nearly direct", "valence_top_at": "zone-boundary point k = (0, 0, 0.5)", "conduction_bottom_at": "zone-boundary point k = (0, 0.5, 0.5)", "least_direct_gap_eV": 3.51, "least_direct_gap_at": "near k = (0, 0.33, 0.33)", "sizes_of_the_largest_moments_within_atomic_spheres_μB": {"Cu": 0.76}}, "structure": {"cell": {"a": 7.291, "b": 7.9, "c": 8.693}, "sites": [["Ba", "4a", 0.1265, 0.0169, 0.2039], ["Cu", "4a", 0.1354, 0.484, 0.6833], ["P", "4a", 0.1267, 0.6843, 0.9191], ["O", "4a", 0.0255, 0.0774, 0.6555], ["O", "4a", 0.0777, 0.8749, 0.914], ["O", "4a", 0.1632, 0.6399, 0.0884], ["O", "4a", 0.2062, 0.3509, 0.3131], ["Cl", "4a", 0.1723, 0.7358, 0.46]], "relaxed_in": "r²SCAN", "starting_structure": "a calculated one from the Materials Project"}, "ground_state": {"method": "r²SCAN", "program": "dft", "energy_above_hull_meV_per_atom": 0, "band_gap_eV": 1.5, "magnetic_order": "antiferromagnetic"}, "run_times": {"this_property": ["HSE06 single point with band energies (32 atoms, 3×3×3 k-mesh, bands at 8 k-points, spin-polarised): 3.0 min on 32 vCPUs (AMD EPYC)."]}}